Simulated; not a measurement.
{"formula": "Ti2Ni", "space_group": "Fd-3m", "property": "surface energy and work function", "of": {"face": "(1 1 1)", "terminations": ["3 Ti, with Ni at 0.97 Å beneath it as cut", "Ni, with 3 Ti at 0.25 Å beneath it as cut"]}, "method": {"name": "r²SCAN on a slab", "program": "dft", "known_error": "In our r²SCAN tests on four faces of Fe and Ni, work functions were 0.25 to 1.0 eV too low, and Fe's mean surface energy matched measurement; other magnets' are untested."}, "notes": ["The slab was started in the crystal's magnetic order, and no other was tried at the face.", "The surface stress is rough: in our test on one face of a metal, it went from 0.8 to 1.9 N/m with the mesh and the thickness.", "The cut breaks 27.4 Ti–Ni (2.49 to 2.89 Å), 27.4 Ti–Ti (2.90 to 2.99 Å) and 11.0 Ni–Ni (2.91 Å) bonds per nm², for the two new faces together.", "The slab's two sides differ, so its energy and stress are their means, and any pair of numbers is in the order of the terminations.", "The slab is bare and stoichiometric. A learned potential (PET-OMat) chose its cut and starting positions, from which r²SCAN relaxed it, with its middle held. A reconstruction may have been missed, and no other thickness was tried."], "caution": "The crystal's structure or ground state is in some doubt; see the notes after the results.", "structure": {"origin_choice": 2, "cell": {"a": 11.24}, "sites": [["Ti", "16c", 0, 0, 0], ["Ti", "48f", 0.4385, 0.125, 0.125], ["Ni", "32e", 0.2165, 0.2165, 0.2165]], "relaxed_in": "r²SCAN", "starting_structure": "a measured one from the Crystallography Open Database", "slab": {"atoms": 48, "thickness_A": 13.0, "surface_cell": {"a": 7.95, "b": 7.95, "gamma": 120.0}}}, "values": {"mean_surface_energy_J_per_m2": 2.15, "work_function_eV": [3.2, 3.83], "mean_tensile_surface_stress_averaged_over_directions_N_per_m": 1.5, "outer_atoms_move_out_from_slab_middle_A": [{"Ti": -0.11}, {"Ni": -0.13}]}, "ground_state": {"method": "r²SCAN", "program": "dft", "energy_above_hull_meV_per_atom": 0, "magnetic_order": "ferromagnetic", "kind_of_order_is_decided_in_this_method": false}, "notes_on_the_results": {"notes": ["Another cut of this face gives 2.25 J/m², as the mean of its two sides.", "The remaining notes are on the crystal's structure and ground state.", "The magnetic order is undecided, since the lowest states are too close to rank with confidence. DFT often gives a metal weak moments that the real one lacks, so this one's may not be real."]}, "run_times": {"this_property": ["The learned potential PET-OMat, first guess at the structure, which DFT may not use (24 atoms): 8 s on 4 vCPUs (AMD EPYC).", "The learned potential PET-OMat, screening and relaxations of candidate slabs, 3 runs (at most 96 atoms): from 79 s (1 face) to 2.7 min (5 faces) on 16 vCPUs, summing to 5.6 min.", "r²SCAN relaxation in a fixed cell, 7 runs (spin-polarised, cell with vacuum): from 12 min (48 atoms, 25 k-points, 6 steps) to 5.0 h (96 atoms, 15 k-points, 8 steps) on 16 vCPUs, summing to 17 h.", "r²SCAN relaxation in a fixed cell (48 atoms, 25 k-points, spin-polarised, cell with vacuum, 7 steps): 34 min on 32 vCPUs (Intel Xeon).", "r²SCAN single point, 10 runs (spin-polarised): from 4.5 min (24 atoms, 490 k-points) to 2.2 h (24 atoms, 595 k-points) on 16 vCPUs, summing to 5.4 h.", "r²SCAN single point, 8 runs (spin-polarised): from 8.5 min (24 atoms, 595 k-points) to 2.6 h (48 atoms, 280 k-points) on 32 vCPUs, summing to 6.9 h.", "Together these used 605 vCPU-hours.", "These runs were for 8 cuts of its faces together."]}}